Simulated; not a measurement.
{"formula": "CrP4", "space_group": "C2/c", "property": "sound speeds, the Debye temperature, and rough estimates of the thermal conductivity", "method": {"name": "Christoffel's equation for sound, starting from the crystal as relaxed in rVV10", "program": "VASP 6.6.1", "run_in": "rVV10", "by_quantity": ["Debye temperature, longitudinal speed of sound, transverse speed of sound: rVV10, from the elastic constants"], "in_general": "The elastic constants, from strained cells in the ground state's own method, give the speeds and the Debye temperature. Cahill's model gives the conductivity of a glass, and Slack's formula a rough one for the crystal, with no scattering calculated and the anharmonicity guessed from Poisson's ratio. In our test on 51 measured crystals, with r²SCAN's elastic constants, Slack's was typically off by a factor of 2.6, either way. The ground state's own program gives the stresses. Our own scripts fit the elastic constants to them, and apply the published formulas."}, "caution": "Some of these results are doubtful; see the notes after them.", "structure": {"cell": {"a": 5.253, "b": 10.87, "c": 5.845, "beta": 110.78}, "sites": [["Cr", "4e", 0, 0.0627, 0.25], ["P", "8f", 0.2265, 0.2785, 0.8101], ["P", "8f", 0.2277, 0.4129, 0.3225]], "relaxed_in": "rVV10", "starting_structure": "a calculated one from the Materials Project"}, "values": {"longitudinal_sound_speed_of_a_polycrystal_in_km/s": 7.29, "shear_sound_speed_of_a_polycrystal_in_km/s": 4.58, "Debye_mean_of_the_sound_speeds_in_km/s": 4.87, "highest_sound_speed_in_any_direction_in_km/s": 9.06, "lowest_sound_speed_in_any_direction_in_km/s": 3.02, "acoustic_impedance_of_a_polycrystal_in_MRayl": 27.3, "Debye_temperature_from_the_elastic_constants_in_K": 580, "least_lattice_thermal_conductivity_at_300_K_by_Cahill's_model_in_W/(m_K)": 1.19, "lattice_thermal_conductivity_at_300_K_by_Slack's_formula_in_W/(m_K)": null}, "notes_on_the_results": {"notes": ["Sound, from the elastic constants by VASP's rVV10: in a polycrystal 7.29 km/s lengthwise and 4.58 in shear, from a bulk modulus of 94.1 GPa, a shear modulus of 78.7 GPa and a density of 3.74 g/cm³. Its acoustic impedance is 27.3 MRayl.", "The three waves' speeds in km/s are 8.70, 5.98 and 4.41 along a; 8.19, 6.01 and 3.02 along b; 6.12, 4.85 and 3.27 along c. Over all directions they range from 3.02 to 9.06.", "Debye temperature: 580 K, from a mean speed of 4.87 km/s, which is over the single crystal's directions and weights the slowest waves most.", "Cahill's model gives 1.19 W/(m K) at 300 K for the conductivity that its lattice would have as a glass, which is roughly the least that it could have.", "In rVV10 it is a metal, whose electrons carry and scatter heat, so Slack's estimate is left out.", "The constants are rough, as the moments change abruptly under strain."], "on_the_method": {"caveats": ["The constants are rough, as the moments change abruptly under strain."]}}, "run_times": {"this_calculation": ["The learned potential PET-OMat, finite-difference Hessian to precondition DFT's relaxation, 10 runs (10 atoms): 8 to 13 s each on 4 vCPUs (AMD EPYC), summing to 2.0 min.", "VASP, rVV10 relaxation in a fixed cell for the elastic constants, 10 runs (10 atoms, 1,210 k-points, spin-polarised): from 22 min (2 steps) to 2.6 h (5 steps) on 16 vCPUs, summing to 13 h.", "Together these used 214 vCPU-hours."]}}